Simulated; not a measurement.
{"formula": "AsS2", "space_group": "C2", "property": "dielectric response", "method": {"name": "r²SCAN perturbation theory for the field, and r²SCAN+rVV10 finite displacements for the vibrations, at 0 K", "program": "dft", "known_error": "In our tests against measurements, in r²SCAN, electronic permittivities of main-group and closed-shell compounds were typically 4% too high (65 crystals), and static ones under 20 were 4% off (85, mostly measured at room temperature)."}, "notes": ["The indices and the reflectance, at normal incidence, hold well below the gap and above the vibrations, and the polarisability is by Clausius and Mossotti's relation. A single permittivity is a mean over directions, and the single index and the reflectance follow from the mean electronic permittivity. The principal indices are listed lowest first, and the birefringence is their spread.", "Tensors have x along a and y in the plane of a and b, and a Born tensor is that of the atom at its site's listed position, with a row for each direction of the field. An element's sites are numbered in the structure's order.", "The listed frequencies are harmonic, at Γ and transverse, with each degenerate set given once. Stability away from Γ wasn't calculated.", "The static permittivity is for a cell that keeps its shape, so it leaves out any part from a piezoelectric strain.", "The remaining notes are on the crystal's structure and ground state.", "The gap in r²SCAN+rVV10 is typically 20 to 30% too narrow, by our tests."], "structure": {"cell": {"a": 14.36, "b": 4.114, "c": 11.344, "beta": 122.79}, "sites": [["As", "4c", 0.1321, 0, 0.4415], ["As", "4c", 0.1837, 0.9013, 0.0598], ["S", "4c", 0.031, 0.2404, 0.9368], ["S", "4c", 0.0848, 0.3411, 0.5635], ["S", "4c", 0.1711, 0.7656, 0.8589], ["S", "4c", 0.207, 0.3655, 0.3583]], "relaxed_in": "r²SCAN+rVV10", "starting_structure": "a calculated one from the Open Quantum Materials Database"}, "values": {"static_permittivity": 9.74, "electronic_permittivity": 7.21, "ionic_permittivity": 2.52, "refractive_index": 2.69, "principal_refractive_indices": [2.283, 2.723, 3.003], "birefringence": 0.72, "reflectance_below_the_gap": 0.209, "electronic_polarisability_Å3_per_formula_unit": 11.3, "static_permittivity_tensor": [[11.5, 0, -0.03], [0, 12.1, 0], [-0.03, 0, 5.56]], "electronic_permittivity_tensor": [[9.02, 0, -0.01], [0, 7.41, 0], [-0.01, 0, 5.21]], "born_charges_e": [{"site": "As1", "mean": 2.17, "tensor": [[2.56, -0.22, -0.8], [0.2, 2.89, -0.47], [-0.25, -0.08, 1.07]]}, {"site": "As2", "mean": 2.21, "tensor": [[2.6, -0.39, 0.6], [0.11, 2.9, 0.51], [0.15, -0.03, 1.12]]}, {"site": "S1", "mean": -0.71, "tensor": [[-0.75, 0.69, -0.88], [0.08, -0.91, 0.35], [-0.29, 0.26, -0.48]]}, {"site": "S2", "mean": -0.66, "tensor": [[-0.71, 0.59, 0.86], [0, -0.96, -0.26], [0.26, -0.17, -0.31]]}, {"site": "S3", "mean": -1.49, "tensor": [[-1.87, 0.41, 0.09], [0.59, -1.94, -0.17], [-0.01, 0.02, -0.68]]}, {"site": "S4", "mean": -1.51, "tensor": [[-1.83, -0.44, 0.13], [-0.53, -1.99, -0.19], [0.14, 0.03, -0.72]]}], "infrared_active_frequencies_cm-1": [35, 36, 66, 84, 95, 96, 98, 113, 123, 137, 141, 161, 164, 186, 189, 192, 193, 200, 201, 280, 285, 296, 300, 313, 317, 333, 337, 361, 367, 381, 391, 485, 493], "permittivity_that_each_adds": [0.0, 0.02, 0.01, 0.0, 0.08, 0.02, 0.01, 0.0, 0.01, 0.05, 0.03, 0.84, 0.01, 0.17, 0.09, 0.18, 0.02, 0.0, 0.01, 0.18, 0.06, 0.23, 0.0, 0.24, 0.09, 0.12, 0.0, 0.0, 0.0, 0.04, 0.01, 0.0, 0.0], "other_optical_frequencies_cm-1": [], "highest_polar_longitudinal_frequency_cm-1": 493}, "ground_state": {"method": "r²SCAN+rVV10", "program": "dft", "energy_above_hull_meV_per_atom": 16, "magnetic_order": "none"}, "notes_on_the_results": {"notes": ["Light that passes straight through the layers has indices of 2.723 and 3.003, which differ by 0.280.", "For a field straight across the layers the static permittivity is 5.56. Of the 2.52 that the ions add to the mean permittivity, 0.84 comes from the vibration at 161 cm⁻¹ (kinetic energy 59% S and 41% As), 0.24 from that at 313 cm⁻¹ (80% S and 20% As) and 0.23 from that at 296 cm⁻¹ (76% S and 24% As). The polar vibrations' mean frequency, weighted by what each adds and taken over inverse squares, is 185 cm⁻¹. That leaves out those under 95 cm⁻¹, which together add only 0.03.", "The lowest optical vibration's kinetic energy is 56% As and 44% S, and the highest one's 100% S."]}, "run_times": {"this_property": ["r²SCAN+rVV10 finite-difference Γ-point phonons with their ground state (12 atoms, 81 k-points): 2.6 min on 16 vCPUs (AMD EPYC).", "r²SCAN DFPT permittivity and Born charges with their ground state (12 atoms, 81 k-points, further k-points of its own for the field's response): 47 s on 16 vCPUs (AMD EPYC).", "Together these used 54 vCPU-minutes."]}}